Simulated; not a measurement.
{"formula": "C28H30N4O4", "space_group": "P-1", "property": "orbital make-up of the electronic states", "method": {"name": "r²SCAN+rVV10, with Löwdin's projections of the states", "program": "our DFT code", "known_error": "In our tests on 61 crystals, our DFT code and VASP agreed within 0.05 eV on a centre and 1 point on a share nine times in ten, but another choice of orbitals often changes a share by 10 to 60% of itself, and typically moves a centre by 0.1 eV, or by 0.3 for an early metal's d and 0.7 for a metal's p."}, "notes": ["Our DFT code projects the states on free atoms' orbitals, made orthogonal by Löwdin's method, and our own script averages over energy, so counts and shares are approximate.", "A shell's centre is the mean energy of the middle 80% of its filled states, over all its element's atoms, and its marks are the means around their 10% and 90% points. Its count includes its share of the bonds, so a formally empty shell has one too.", "Energies are from the valence-band top, and states are counted down to −12 eV. A shell may have gaps between its marks, so its centre is a mean and needn't be a level. Weight in a distant band can pull a mark far out, and the centre too.", "The shares of the highest filled and the lowest empty state are means over any states that are degenerate with them. Those within 0.3 eV can differ, since a flatter band nearby can outweigh that state.", "The rest of the states lies in shells that aren't named, such as most elements' outer s, or in no orbital, as between the atoms.", "The remaining notes are on the crystal's structure and ground state.", "In a crystal of molecules, the gap in r²SCAN+rVV10 was typically 35 to 45% narrower than by G₀W₀ in our tests."], "caution": "Some of these results are doubtful; see the notes after them.", "structure": {"cell": {"a": 6.881, "b": 9.062, "c": 9.724, "alpha": 80.67, "beta": 78.1, "gamma": 81.09}, "sites": [["C", "2i", -0.0067, 0.0365, 0.2396], ["C", "2i", 0.0448, 0.8777, 0.2509], ["C", "2i", 0.0982, 0.1174, 0.3072], ["C", "2i", 0.1579, 0.8964, 0.839], ["C", "2i", 0.1941, 0.1487, 0.8747], ["C", "2i", 0.2132, 0.7297, 0.8619], ["C", "2i", 0.2511, 0.9917, 0.8934], ["C", "2i", 0.24, 0.0416, 0.382], ["C", "2i", 0.2767, 0.8831, 0.3861], ["C", "2i", 0.301, 0.2515, 0.9299], ["C", "2i", 0.3109, 0.4608, 0.1992], ["C", "2i", 0.3016, 0.5651, 0.5358], ["C", "2i", 0.3495, 0.4096, 0.5569], ["C", "2i", 0.4533, 0.654, 0.4785], ["H", "2i", 0.0516, 0.5886, 0.2139], ["H", "2i", 0.0659, 0.2393, 0.2988], ["H", "2i", 0.0816, 0.6703, 0.8988], ["H", "2i", 0.1473, 0.6134, 0.5634], ["H", "2i", 0.3122, 0.699, 0.939], ["H", "2i", 0.2258, 0.3667, 0.9186], ["H", "2i", 0.2329, 0.3385, 0.6015], ["H", "2i", 0.3087, 0.2145, 0.0415], ["H", "2i", 0.3235, 0.0977, 0.4366], ["H", "2i", 0.3683, 0.9457, 0.9536], ["H", "2i", 0.2896, 0.6879, 0.7628], ["H", "2i", 0.375, 0.4808, 0.0856], ["H", "2i", 0.3688, 0.5351, 0.2548], ["H", "2i", 0.3619, 0.3443, 0.2383], ["H", "2i", 0.4549, 0.2513, 0.8708], ["O", "2i", 0.0994, 0.4796, 0.2241], ["O", "2i", 0.4175, 0.8113, 0.462], ["N", "2i", 0.047, 0.2117, 0.8073], ["N", "2i", 0.1884, 0.8043, 0.3221]], "relaxed_in": "r²SCAN+rVV10", "starting_structure": "a measured one from the Crystallography Open Database"}, "values": {"filled_shells": {"C 2p": {"electrons_per_atom": 2.8, "centre_eV": -4.94, "lower_mark_eV": -9.2, "upper_mark_eV": -1.2}, "H 1s": {"electrons_per_atom": 0.7, "centre_eV": -5.46, "lower_mark_eV": -10.4, "upper_mark_eV": -2.4}, "O 2p": {"electrons_per_atom": 4.6, "centre_eV": -4.08, "lower_mark_eV": -9.0, "upper_mark_eV": -0.5}, "N 2p": {"electrons_per_atom": 3.6, "centre_eV": -3.68, "lower_mark_eV": -9.6, "upper_mark_eV": -0.9}}, "shares_within_0.3_eV_of_the_valence_band_top_percent": {"C 2p": 68, "O 2p": 18, "N 2p": 10, "H 1s": 1, "the rest": 3}, "shares_within_0.3_eV_of_the_conduction_band_bottom_percent": {"C 2p": 72, "N 2p": 20, "H 1s": 4, "O 2p": 2, "the rest": 3}, "shares_of_the_highest_filled_state_percent": {"C 2p": 69, "O 2p": 20, "N 2p": 8, "H 1s": 1, "the rest": 3}, "shares_of_the_lowest_empty_state_percent": {"C 2p": 71, "N 2p": 20, "H 1s": 4, "O 2p": 2, "the rest": 3}}, "ground_state": {"method": "r²SCAN+rVV10", "program": "our DFT code", "energy_above_hull_meV_per_atom": 179, "magnetic_order": "none"}, "notes_on_the_results": {"notes": ["What a shell has below the lowest energy that is counted, as in the 2s bands of N, O and F, is left out, so its count can be short. That limit may run through a band here, so the marks and centres of H 1s may depend on it.", "The remaining notes are on the crystal's structure and ground state.", "Its volume ends 9% smaller than in the measured structure from which it began. The calculation leaves out thermal and zero-point expansion."]}, "run_times": {"this_property": ["Our DFT code, r²SCAN+rVV10 single point with density of states (66 atoms, 36 k-points, 378-point k-mesh for the density of states): 2.0 min on 16 vCPUs (AMD EPYC)."]}}